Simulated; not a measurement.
{"formula": "LiCuScF6", "space_group": "P4_2nm", "property": "refractive index and optical absorption", "method": {"name": "r²SCAN by independent particles, moved to HSE06's gap, without excitons, local fields, phonons or spin–orbit coupling", "program": "dft", "known_error": "We have no test on magnets, and in our tests on 54 other crystals with direct gaps over 1.2 eV, it missed the refractive index measured below the gap by 3% on average."}, "notes": ["The onsets share the error of HSE06's gap. In our tests on 44 magnetic insulators of 3d metals, HSE06 missed the measured gap, mostly an edge of absorption, by 0.7 eV on average, and was usually too wide.", "The remaining notes are on the crystal's structure and ground state.", "r²SCAN can choose the wrong magnetic order, or give one to a crystal that really has none."], "caution": "Some of these results are doubtful; see the notes after them.", "values": {"refractive_index_at_long_wavelengths": 1.47, "electronic_permittivity": 2.17, "refractive_index_at_589_nm": 1.48, "refractive_index_at_589_nm_by_polarisation": {"across c": 1.48, "along c": 1.49}, "birefringence_at_long_wavelengths": 0.006, "birefringence_at_589_nm": 0.006, "abbe_number": 86, "onset_of_direct_absorption_at_1_per_μm_eV": 4.55, "onset_above_band_gap_eV": 0.02, "onset_of_direct_absorption_at_10_per_μm_eV": 6.33, "direct_absorption_at_589_nm_per_μm": 0, "efficiency_of_an_ideal_solar_cell_0.5_μm_thick_by_direct_absorption_percent": 0.0}, "structure": {"cell": {"a": 4.654, "c": 9.497}, "sites": [["Li", "2a", 0, 0, 0], ["Cu", "2a", 0, 0, 0.326], ["Sc", "2a", 0, 0, 0.6582], ["F", "4c", 0.2002, 0.2002, 0.4983], ["F", "4c", 0.1979, 0.1979, 0.1585], ["F", "4c", 0.2092, 0.2092, 0.8218]], "relaxed_in": "r²SCAN", "starting_structure": "a calculated one from the Alexandria database"}, "ground_state": {"method": "r²SCAN", "program": "dft", "energy_above_hull_meV_per_atom": 30, "magnetic_order": "antiferromagnetic"}, "notes_on_the_results": {"notes": ["Every transition is moved up by 3.38 eV, which makes the least direct gap 4.55 eV, as in HSE06. That is also its band gap, to within 0.02 eV.", "The transition across r²SCAN's least direct gap is forbidden or nearly so: its Kane energy 2|p|²/m is under 0.01 eV. No transition at that point up to 3.0 eV higher has a mean Kane energy of 1 eV.", "Some polarisation reaches 1 per μm at 4.55 eV, and each has done so by 5.30 eV. But they don't all reach it at once until 6.31 eV. By axis, it is first reached at 4.56 eV across c and 4.55 eV along c.", "Up to 12 eV, the mean ε₂, smoothed by 0.1 eV, has 6 peaks, of which the lowest in energy and the most prominent are 0.24 at 6.4 eV, 0.72 at 9.1 eV, 0.85 at 9.9 eV and 1.9 at 11.5 eV.", "The shift exceeds the gap that it corrects, so the strength of the absorption near the edge is uncertain. Where that absorption is strong, the index is uncertain too, even at long wavelengths. In a magnet one shift for all transitions is crude, and those within an ion's own shell, which colour many such crystals, are missing.", "The order of its spins splits polarisations that the given structure makes alike, so the spread of the onsets is unsure, and the birefringence may owe something to that order.", "The remaining notes are on the crystal's structure and ground state.", "Without a U, the gap in r²SCAN of a compound with moments on an open d shell can be several times too narrow."]}, "run_times": {"this_property": ["HSE06 single point with band energies (36 atoms, 45 k-points, bands at 9 k-points, spin-polarised): 3.2 min on 32 vCPUs (Intel Xeon).", "r²SCAN single point with independent-particle optics (36 atoms, 96 k-points, 265 bands, k·p interpolation between the k-points, spin-polarised): 4.2 min on 16 vCPUs (Intel Xeon).", "r²SCAN single point with independent-particle optics (36 atoms, 96 k-points, 1 k-point for the optics, 65 empty bands, spin-polarised): 1.9 min on 16 vCPUs (Intel Xeon).", "Together these used 3.3 vCPU-hours."]}}